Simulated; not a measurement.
{"formula": "HfRh6SiP3", "space_group": "P-6", "property": "optical response and colour of a metal", "method": {"name": "r²SCAN", "program": "dft", "known_error": "In our tests on 21 metals, its reflectance near 633 nm missed the measured one by 4 percentage points in the median, but by 19 to 28 in copper, TiN and AuAl₂, and in an earlier test by 38 in VN."}, "notes": ["The spectrum is that of independent particles, without local fields or spin–orbit coupling. The free electrons' damping isn't calculated, but taken as 0.1 eV. The transitions between bands are smeared by 0.1 eV, and their lifetimes, which would smooth peaks and dips, are left out.", "A reflectance is a flat surface's at normal incidence, and the colour is that of its mirror reflection in daylight. They and ε are means over polarisations. The film is free-standing and has that mean ε, and the sunlight is AM1.5G. The sphere is far smaller than the wavelength, and a value for a range is a mean over photon energy.", "The lowest plasmon is taken as the first energy at which ε₁ rises through zero with an ε₂ under 2, or under 5 if that zero is sharp. The strongest peak of energy loss can lie far higher. Over 8 eV ε₁ often grazes zero, so the plasmon can be many eV wide, and another zero could have counted. Its energy hasn't been tested against measurement."], "values": {"unscreened_plasma_energy_of_free_electrons_eV": 2.12, "least_unscreened_plasma_energy_over_polarisations_eV": 1.58, "polarisation_of_plasmon_and_onset": "along c", "lowest_plasmon_eV": 22.44, "interband_onset_eV": null, "reflectance_percent": {"450 nm": 46, "550 nm": 52, "633 nm": 50, "650 nm": 50}, "permittivity_at_633_nm": {"ε1": 11, "ε2": 22}, "interband_ε2": {"0.5 eV": 61, "0.75 eV": 31, "1 eV": 26, "1.25 eV": 24, "1.5 eV": 20, "2 eV": 22, "3 eV": 16, "5 eV": 10}, "colour_CIELAB": {"L*": 77, "a*": -2, "b*": 4, "C*": 5}, "sunlight_absorbed_by_an_opaque_piece_percent": 48, "daylight_through_a_10_nm_film_percent": 20, "width_of_hyperbolic_range_eV": 0.0, "absorption_of_a_small_sphere_in_water_um2_per_um3": {"400 to 700 nm": 11, "700 to 1350 nm": 4.5}, "mean_interband_ε2_from_800_to_2500_nm": 29}, "structure": {"cell": {"a": 6.969, "c": 3.685}, "sites": [["Hf", "1a", 0, 0, 0], ["Rh", "3j", 0.4907, 0.0696, 0], ["Rh", "3k", 0.1695, 0.7846, 0.5], ["Si", "1c", "1/3", "2/3", 0], ["P", "3k", 0.367, 0.1709, 0.5]], "relaxed_in": "r²SCAN", "starting_structure": "a calculated one, made by putting other elements into a structure from the Materials Project or the Crystallography Open Database and relaxing it with the learned potential PET-OMat"}, "ground_state": {"method": "r²SCAN", "program": "dft", "energy_above_hull_meV_per_atom": 53, "magnetic_order": "none"}, "notes_on_the_results": {"notes": ["The free electrons' plasma energy is 2.12 eV (1.6 across c and 2.9 along c). The plasmon is given for light polarised along c, where the crystal conducts best. That polarisation's ε₁ first rises through zero at 0.30 eV, but with an ε₂ of 95 that is too damped to count as a plasmon. The lowest zero that is sharp, or has little loss, is the plasmon at 22.44 eV.", "For light polarised along c, the ε₂ of the transitions between bands is already over 1 at 0.3 eV, the lowest energy that is looked at, so no onset is given. A clear window, in which it stays under 1 just above the plasmon, is looked for only where the plasmon lies under 5 eV.", "At 633 nm, depending on the polarisation, it reflects 51% across c and 49% along c, a contrast of 3 points by the unrounded values.", "The absorption of a small sphere of it in water has no strong, clear peak between 0.5 and 5 eV, but rises to 47 μm² per μm³ by 5 eV. The sphere's plasmon needs ε₁ near −3.5 and a small ε₂.", "From 4.22 eV to 5.15 eV, ε₁ is negative for one polarisation and positive for another, and that is the widest of several such stretches. But to count as hyperbolic it has to be larger in size than ε₂ in both, and no such range is 0.05 eV wide. Within that stretch it comes nearest at 4.40 eV, where ε is −1.5 + 12i across c and 2.3 + 13i along c."]}, "run_times": {"this_property": ["r²SCAN single point with independent-particle optics (11 atoms, 588 k-points, 159 bands, k·p interpolation between the k-points): 2.4 min on 4 vCPUs (AMD EPYC)."]}}